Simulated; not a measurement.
{"formula": "Fe3Ni2Rh", "space_group": "Cmmm", "property": "relaxed structure and formation energy", "method": {"name": "r²SCAN", "program": "dft", "known_error": "On magnetic metals in our tests, it missed measured formation enthalpies by 0.08 eV per atom and volumes by 2% on average. Its competing phases and elements may have used any of our builds. Put on one zero, their energies agreed within 0.13 meV per atom in nine of ten, but about one magnetic run in fifty ended in another state."}, "notes": ["A learned potential took the relaxation's first steps, and DFT finished it. No distortion of lower symmetry was looked for, except any that an order of spins or orbitals brings, so the crystal may be unstable against one.", "The hull is built from a list of measured and predicted phases of these elements, in the same method. Most of those were relaxed by a learned potential and then loosely by DFT, which in a few left the potential's cell as it was.", "In our tests the cohesive energies of 22 transition metals missed by 0.4 eV per atom on average, and a compound carries its elements' errors in proportion.", "The states at the Fermi level are averaged over about 0.1 eV.", "A label such as Fe1 counts that element's sites, in the structure's order.", "The formation energy is relative to ferromagnetic bcc Fe, ferromagnetic fcc Ni and fcc Rh.", "Our list of phases has no other structure of this formula, so none was compared.", "r²SCAN puts the magnetic metals Cr, Fe and Co too low in energy beside many of their compounds, so one that has been made can seem unstable, most of all where that element is among its competing phases. In our tests, the formation energies of CoSb, Co₂P, Zr₂Co, HfCo₂, FeGe, FeSi and Cr₃Si lay about 0.1 to 0.2 eV per atom above measured ones, but those of Pt's alloys with Cr or Fe (CrPt₃, FePt, FePt₃ and Fe₃Pt) lay about as far below.", "r²SCAN can give a metal moments that are too large, or that the real one lacks, and can choose the wrong order."], "structure": {"cell": {"a": 3.693, "b": 11.04, "c": 7.021}, "sites": [["Fe", "4k", 0, 0, 0.2411], ["Fe", "8n", 0, 0.3353, 0.2414], ["Ni", "2b", 0.5, 0, 0], ["Ni", "2c", 0.5, 0, 0.5], ["Ni", "4i", 0, 0.1671, 0], ["Rh", "4j", 0, 0.1616, 0.5]], "relaxed_in": "r²SCAN", "before_relaxation": {"source": "a calculated one from the Alexandria database", "space_group": "Cmmm", "cell": {"a": 3.654, "b": 10.974, "c": 7.2}, "sites": [["Fe", "4k", 0, 0, 0.2414], ["Fe", "8n", 0, 0.3352, 0.2409], ["Ni", "2b", 0.5, 0, 0], ["Ni", "2c", 0.5, 0, 0.5], ["Ni", "4i", 0, 0.1669, 0], ["Rh", "4j", 0, 0.1622, 0.5]]}}, "values": {"formation_energy_eV_per_atom": -0.086, "energy_above_hull_meV_per_atom": 74, "cohesive_energy_eV_per_atom": 4.88, "band_gap_eV": 0.0, "states_at_fermi_level_per_eV_per_atom": 0.85, "unenhanced_sommerfeld_coefficient_mJ_per_K2_per_mol_of_atoms": 2.0, "density_g_per_cm3": 9.0, "volume_Å3_per_atom": 11.93, "magnetic_order": "ferromagnetic", "kind_of_order_is_decided_in_this_method": true, "net_moment_μB_per_formula_unit": 11.0, "dimensions_of_bonding": 3, "is_polar": false, "nearest_neighbours_Å": {"Fe–Ni": 2.49, "Fe–Rh": 2.55, "Ni–Rh": 2.57}, "neighbours": {"Fe1": "6 Ni (2 at 2.50, 2 at 2.51 and 2 at 2.59 Å), 2 Rh at 2.55 Å and 4 Fe at 2.59 Å [cuboctahedron]", "Fe2": "5 Ni (1 at 2.49, 3 at 2.51 and 1 at 2.57 Å), 3 Rh (2 at 2.59 and 1 at 2.64 Å) and 4 Fe (2 at 2.59 and 2 at 2.64 Å) [cuboctahedron]", "Ni1": "8 Fe (4 at 2.49 and 4 at 2.51 Å) and 4 Ni at 2.61 Å [cuboctahedron]", "Ni2": "4 Rh at 2.57 Å and 8 Fe (4 at 2.57 and 4 at 2.59 Å) [cuboctahedron]", "Ni3": "8 Fe (2 at 2.50 and 6 at 2.51 Å) and 4 Ni (2 at 2.60 and 2 at 2.61 Å) [cuboctahedron]", "Rh": "8 Fe (2 at 2.55, 4 at 2.59 and 2 at 2.64 Å), 2 Ni at 2.57 Å and 2 Rh at 2.69 Å [cuboctahedron]"}, "lowest_mixture_of_other_formulas": [{"formula": "FeNi3", "space_group": "Pm-3m", "share_of_atoms": 0.444, "formation_energy_eV_per_atom": -0.13, "structure_is_from": "the Materials Project"}, {"formula": "Fe3Rh", "space_group": "P4/mmm", "share_of_atoms": 0.333, "formation_energy_eV_per_atom": -0.165, "structure_is_from": "Alexandria"}, {"formula": "Fe5Rh3", "space_group": "Cmmm", "share_of_atoms": 0.222, "formation_energy_eV_per_atom": -0.212, "structure_is_from": "Alexandria"}], "energy_above_that_mixture_meV_per_atom": 74}, "run_times": {"relaxation_and_ground_state": ["The learned potential PET-OMat, first guess at the structure, which DFT may not use (12 atoms): 8 s on 4 vCPUs (Intel Xeon).", "r²SCAN single point, 2 runs (12 atoms): 20 s (80 k-points, spin-polarised) and 20 s (324 k-points, light settings) on 4 vCPUs.", "r²SCAN single point, 31 runs (spin-polarised): from 8 s (12 atoms, 324 k-points, light settings) to 2.0 min (24 atoms, 162 k-points, light settings) on 16 vCPUs, summing to 13 min.", "r²SCAN relaxation, 6 runs (spin-polarised): from 22 s (12 atoms, 300 k-points, 7 steps) to 1.8 min (24 atoms, 150 k-points, 9 steps) on 16 vCPUs (AMD EPYC), summing to 5.1 min.", "r²SCAN single point with band energies (12 atoms, 600 k-points, bands at 264 k-points, spin-polarised): 37 s on 16 vCPUs (AMD EPYC).", "Together these used 5.0 vCPU-hours."]}}